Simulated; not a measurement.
{"formula": "Mg2MnIrO6", "space_group": "R3", "property": "plasma frequency and Fermi velocity", "method": {"name": "r²SCAN+U (U = 1.7 eV on Mn)", "program": "The DFT code and BoltzTraP2 26.3.1", "known_error": "In our tests on 28 metals, its plasma frequencies missed the measured ones by 13% in the median and were mostly too high, most of all in the magnets Fe and FeSn, at 1.7 and 2.6 times the measured."}, "notes": ["BoltzTraP2 interpolated the bands from 980 irreducible k-points. The sums over the Fermi surface are at 300 K, without spin–orbit coupling. The plasma frequency is Drude's, unscreened. All electrons are taken to have one mean free path λ, which isn't calculated. Correlations that make electrons heavier are left out.", "These figures depend on the U, and this method can leave a real Mott insulator metallic.", "These are the figures of the magnetic order that is given, and can change much with that order.", "The remaining notes are on the crystal's structure and ground state.", "The magnetic orders were compared without spin–orbit coupling, which is strong on Ir, and can change which is lowest.", "r²SCAN+U can choose the wrong magnetic order, or give one to a crystal that really has none."], "caution": "Some of these results are doubtful; see the notes after them.", "values": {"plasma_frequency_eV": 1.36, "rms_fermi_velocity_1e5_m_per_s": 1.52, "resistivity_times_mean_free_path_1e-16_ohm_m2": 47.6, "lowest_plasma_frequency_eV": 1.07, "highest_plasma_frequency_eV": 1.79, "resistivity_times_mean_free_path_along_best_axis_1e-16_ohm_m2": 31.9, "resistivity_times_mean_free_path_along_worst_axis_1e-16_ohm_m2": 63.1, "spin_polarisation_of_current_percent": 100}, "structure": {"cell": {"a": 5.074, "c": 13.585}, "sites": [["Mg", "3a", 0, 0, 0], ["Mg", "3a", 0, 0, 0.4983], ["Mn", "3a", 0, 0, 0.206], ["Ir", "3a", 0, 0, 0.7029], ["O", "9b", 0.0422, 0.3539, 0.7757], ["O", "9b", 0.0403, 0.6878, 0.2749]], "relaxed_in": "r²SCAN+U (U = 1.7 eV on Mn)", "starting_structure": "a calculated one from the Alexandria database"}, "ground_state": {"method": "r²SCAN+U", "program": "dft", "energy_above_hull_meV_per_atom": 96, "magnetic_order": "ferrimagnetic"}, "notes_on_the_results": {"notes": ["The plasma frequency is 1.07 eV in the ab plane and 1.79 along c, with a root mean square of 1.36.", "The resistivity times λ is 63.1 × 10⁻¹⁶ Ω m² in the ab plane and 31.9 along c, with a harmonic mean of 47.6.", "The mean plasma frequency is 1.36 eV for the majority spin and 0.00 eV for the minority spin, which add in squares. In these sums the two spins have 0.31 and 0.00 states per eV and atom. With one relaxation time, the current's spin polarisation is 100%, in favour of the majority spin.", "In this method it has few carriers, whose number rests on a slight overlap of the bands, so these figures are only rough.", "The remaining notes are on the crystal's structure and ground state.", "The crystal comes out as a metal with its U, which suits insulators: a U favours moments, and an order of charges or orbitals that would open a gap can be missed."]}, "run_times": {"this_property": ["r²SCAN+U single point with band energies, 5 runs (10 atoms, 1,024 k-points, spin-polarised): from 24 s (bands at 125 k-points) to 50 s (bands at 980 k-points) on 16 vCPUs (AMD EPYC), summing to 3.2 min.", "BoltzTraP2, band interpolation and Boltzmann transport, 3 runs (10 atoms, 4 bands): from 4 s (125 irreducible k-points) to 5 s (980 irreducible k-points) on 4 vCPUs (AMD EPYC), summing to 13 s.", "Together these used 53 vCPU-minutes."]}}